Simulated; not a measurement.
{"formula": "AgSb", "space_group": "P-1", "property": "orbital make-up of the electronic states", "method": {"name": "r²SCAN, with Löwdin's projections of the states", "program": "our DFT code", "known_error": "In our tests on 61 crystals, our DFT code and VASP agreed within 0.05 eV on a centre and 1 point on a share nine times in ten, but another choice of orbitals often changes a share by 10 to 60% of itself, and typically moves a centre by 0.1 eV, or by 0.3 for an early metal's d and 0.7 for a metal's p."}, "notes": ["Our DFT code projects the states on free atoms' orbitals, made orthogonal by Löwdin's method, and our own script averages over energy, so counts and shares are approximate.", "A shell's centre is the mean energy of the middle 80% of its filled states, over all its element's atoms, and its marks are the means around their 10% and 90% points. Its count includes its share of the bonds, so a formally empty shell has one too.", "Energies are from the Fermi level, and states are counted down to −12 eV, or −17 for Sb 5s and Sb 5p. A shell may have gaps between its marks, so its centre is a mean and needn't be a level. Weight in a distant band can pull a mark far out, and the centre too.", "Densities of states are of both spins, and are converged to about 5%, except beside narrow peaks and in dips. Those at the Fermi level are averaged over about 0.1 eV, so beside a steep edge they take in its tail.", "The rest of the states lies in shells that aren't named, such as most elements' outer s, or in no orbital, as between the atoms. Most metals' empty p shells aren't projected on, so their neighbours' counts and shares take in part of that weight.", "These states are calculated without spin–orbit coupling, which would split Sb 5p."], "values": {"filled_shells": {"Ag 4d": {"electrons_per_atom": 9.8, "centre_eV": -4.95, "lower_mark_eV": -5.8, "upper_mark_eV": -3.9}, "Sb 5s": {"electrons_per_atom": 1.8, "centre_eV": -9.33, "lower_mark_eV": -11.3, "upper_mark_eV": -3.4}, "Sb 5p": {"electrons_per_atom": 3.5, "centre_eV": -3.13, "lower_mark_eV": -6.5, "upper_mark_eV": -0.8}}, "states_at_the_fermi_level_per_eV_per_atom": 0.33, "mean_states_per_eV_per_atom_in_ranges_from_the_fermi_level": {"−1.5 to 0 eV": 0.39, "−0.3 to 0 eV": 0.3, "0 to 0.3 eV": 0.36, "0 to 1.5 eV": 0.34}, "shares_at_the_fermi_level_percent": {"Sb 5p": 68, "Ag 4d": 9, "Sb 5s": 7, "the rest": 17}, "states_at_the_fermi_level_per_eV_per_atom_of_its_element": {"Ag 4d": 0.058, "Sb 5s": 0.043, "Sb 5p": 0.45}}, "structure": {"cell": {"a": 4.457, "b": 4.736, "c": 5.103, "alpha": 110.84, "beta": 94.36, "gamma": 103.71}, "sites": [["Ag", "2i", 0.1602, 0.0244, 0.2804], ["Sb", "2i", 0.3018, 0.5661, 0.8054]], "relaxed_in": "r²SCAN", "starting_structure": "a calculated one from the Alexandria database"}, "ground_state": {"method": "r²SCAN", "program": "our DFT code", "energy_above_hull_meV_per_atom": 121, "magnetic_order": "none"}, "notes_on_the_results": {"notes": ["Within 1.5 eV of the Fermi level the density of states, per eV and atom and averaged over about 0.1 eV, is highest (0.67) at the lower end of that range. Within 1.5 eV of the Fermi level it is lowest (0.29) at −0.35 eV."]}, "run_times": {"this_property": ["Our DFT code, r²SCAN single point with density of states (4 atoms, 576 k-points, 3,584-point k-mesh for the density of states): 20 s on 16 vCPUs (AMD EPYC)."]}}